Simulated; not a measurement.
{"formula": "Fe9Co7", "space_group": "Pm-3m", "property": "optical response and colour of a metal", "method": {"name": "r²SCAN", "program": "dft", "known_error": "In our tests on 21 metals, its reflectance near 633 nm missed the measured one by 4 percentage points in the median, but by 19 to 28 in copper, TiN and AuAl₂, and in an earlier test by 38 in VN."}, "notes": ["The spectrum is that of independent particles, without local fields or spin–orbit coupling. The free electrons' damping isn't calculated, but taken as 0.1 eV. The transitions between bands are smeared by 0.1 eV, and their lifetimes, which would smooth peaks and dips, are left out.", "A reflectance is a flat surface's at normal incidence, and the colour is that of its mirror reflection in daylight. They and ε are means over polarisations. The film is free-standing and has that mean ε, and the sunlight is AM1.5G. The sphere is far smaller than the wavelength, and a value for a range is a mean over photon energy. The dip is the lowest clear local minimum from 390 to 750 nm, and its place is only rough.", "These are the figures of the magnetic order that is given, and can change much with that order. The plasma energy and colour can be far off if the moments are false.", "The lowest plasmon is taken as the first energy at which ε₁ rises through zero with an ε₂ under 2, or under 5 if that zero is sharp. The strongest peak of energy loss can lie far higher. Over 8 eV ε₁ often grazes zero, so the plasmon can be many eV wide, and another zero could have counted. Its energy hasn't been tested against measurement.", "The remaining notes are on the crystal's structure and ground state.", "r²SCAN can give a metal moments that are too large, or that the real one lacks, and can choose the wrong order."], "values": {"unscreened_plasma_energy_of_free_electrons_eV": 6.54, "lowest_plasmon_eV": 8.88, "interband_onset_eV": null, "reflectance_percent": {"450 nm": 52, "550 nm": 51, "633 nm": 54, "650 nm": 54}, "permittivity_at_633_nm": {"ε1": -0.81, "ε2": 19}, "dip_in_reflectance": {"wavelength_nm": 490, "reflectance_percent": 51}, "interband_ε2": {"0.5 eV": 11, "0.75 eV": 14, "1 eV": 37, "1.25 eV": 18, "1.5 eV": 19, "2 eV": 19, "3 eV": 18, "5 eV": 4.9}, "plasmonic_quality_−ε1/ε2_at_633_nm": 0.04, "colour_CIELAB": {"L*": 77, "a*": 2, "b*": 0, "C*": 2}, "sunlight_absorbed_by_an_opaque_piece_percent": 38, "daylight_through_a_10_nm_film_percent": 24, "absorption_of_a_small_sphere_in_water_um2_per_um3": {"400 to 700 nm": 13, "700 to 1350 nm": 5.9}, "mean_interband_ε2_from_800_to_2500_nm": 20}, "structure": {"cell": {"a": 5.677}, "sites": [["Fe", "1a", 0, 0, 0], ["Fe", "8g", 0.2504, 0.2504, 0.2504], ["Co", "1b", 0.5, 0.5, 0.5], ["Co", "3c", 0, 0.5, 0.5], ["Co", "3d", 0.5, 0, 0]], "relaxed_in": "r²SCAN", "starting_structure": "a calculated one from the Materials Project"}, "ground_state": {"method": "r²SCAN", "program": "dft", "energy_above_hull_meV_per_atom": 0, "magnetic_order": "ferromagnetic"}, "notes_on_the_results": {"notes": ["The mean ε₁ first rises through zero at 2.15 eV, but with an ε₂ of 18 that is too damped to count as a plasmon. The lowest zero that is sharp, or has little loss, is the plasmon at 8.88 eV.", "Up to 8 eV, the mean ε₂ of the transitions between bands has local peaks of 37 at 1.0 eV and 7.3 at 7.5 eV. It is already over 1 at 0.3 eV, the lowest energy that is looked at, so no onset is given. A clear window, in which it stays under 1 just above the plasmon, is looked for only where the plasmon lies under 5 eV.", "The absorption of a small sphere of it in water has no strong, clear peak between 0.5 and 5 eV, but rises to 95 μm² per μm³ by 5 eV. The sphere's plasmon needs ε₁ near −3.5 and a small ε₂."]}, "run_times": {"this_property": ["r²SCAN single point with independent-particle optics (16 atoms, 500 k-points, 140 empty bands, spin-polarised): 62 min on 4 vCPUs (AMD EPYC)."]}}